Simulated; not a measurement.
{"subject": "Diffusion of one Na adatom on bare CoSi₂(111), ending in a Si–Co–Si trilayer", "series": ["Adatoms on bare CoSi₂(111), ending in a Si–Co–Si trilayer, in which the adatom changes", "Na adatoms on bare faces of compounds and semiconductors, in which the substrate changes"], "substrate": "The cell has Co₂₇Si₅₄ and one adatom, in 11.26 × 11.26 Å at 120°, and is 23.1 Å high. The slab was cut from the bulk crystal, with 3 Si–Co–Si trilayers. The lowest is held at the bulk's places. Its lattice constants are r²SCAN+rVV10's. The clean slab was relaxed in each semilocal method, also from one random shake, which found nothing lower by over 0.02 eV.", "method": {"r²SCAN+rVV10": "Plane-wave PAW in the DFT code, with a cutoff of 510 eV (the middle of a smooth one), 3 × 3 k-points centred on Γ, Gaussian smearing of 0.15 eV extrapolated to zero, and a dipole correction. Sites and saddles were run without spin, unless a test of each found a lower magnetic state. Each site and saddle is converged to 0.03 eV/Å on DFT's own forces, and each saddle's DFT curvature along its path is negative or nearly zero, unless a doubt says otherwise. Forces had an SCF tolerance of 1e-6 eV an atom, which is looser than the default. Each energy had the default, and the program's search for lower electronic states.", "rev-vdW-DF2": "Converged in the same way in the same cell, with a cutoff of 420 eV. Its points began at r²SCAN+rVV10's, and it had no search of its own for other sites or paths.", "RPBE": "Converged in the same way in the same cell, with a cutoff of 420 eV. Its points began at r²SCAN+rVV10's, and it had no search of its own for other sites or paths.", "search": "The learned potential PET-OMat-S v1.0.0, corrected to this case's 14 r²SCAN+rVV10 points, proposed the structures. From 7 unlike places it found 2 sites and traced 2 paths between sites. Exchange with the surface's atoms isn't covered. Every energy here is DFT's, but which sites a saddle joins, and the stability of each point in other directions, rest on that corrected potential.", "left_out": "The energies have no zero-point or thermal part, and no spin–orbit coupling. The cell is neutral, and the surface has no defects but those named."}, "known_errors": ["Against 87 measured barriers on flat faces, mostly of metals, r²SCAN+rVV10's median error is 26% (0.08 eV), more often too high than too low, which misses our mark of 20%. Between cases that share an adatom or a substrate and differ by over 0.1 eV, it has the right order in 169 of 186 pairs, with a mean error of 47% of the mean difference. The measurements have errors too, and those of different laboratories sometimes differ severalfold. Only 9 of them aren't on metals (Ge(001), Si(001), TiO2(110), graphene), and there the median error is 31% (0.09 eV), or 26% in PBEsol.", "Against 26 measured adsorption energies of metal atoms, nearly all on metals, r²SCAN+rVV10's median error is 26% (0.53 eV; always guessing the measured median gives 15%), and it binds too strongly in 21. That misses our mark of 10%.", "A harder search from other starts, begun on another potential, was made for 19 random cases of this sort (4 slower ones, on the less symmetric faces above all, had not ended, and may do worse). It changed 1 of 18 barriers by over 0.03 eV (+0.12 eV), and 3 more had a value in only one of the searches. Rearranged structures are only met by chance, and it met one over 0.1 eV below the usual search's lowest in 4 of those cases. In one its lowest site was 0.1 eV (3%) lower.", "Thicker or wider slabs of this sort weren't tried with an adatom."], "meanings": "An adsorption energy is from the clean slab and the free atom, and is negative where the atom binds. A barrier for hopping is the highest saddle on the lowest route that was found from the adatom's lowest site to a copy of it, less that site's energy. A structure counts as rearranged, and not as a site, if an atom of the slab has left its place, or if the adatom lies over 2 Å below where it would touch the slab from above (by covalent radii).", "energies_eV": {"barrier for hopping, in the easiest direction": {"r²SCAN+rVV10": 0.186, "rev-vdW-DF2": 0.151, "RPBE": 0.159}, "adsorption energy": {"r²SCAN+rVV10": -2.865, "rev-vdW-DF2": -2.47, "RPBE": -2.311}}, "agreement_between_methods": ["The barrier for hopping spans 0.035 eV among these 3 methods, or 21% of their mean size.", "The adsorption energy spans 0.554 eV among these 3 methods, or 22% of their mean size.", "They agree on the sign of each energy that more than one of them gives."], "rates_per_second": {"about": "At 25, 100, 250 and 400 °C, for crossing one copy of that saddle from the site that its barrier counts from, by transition-state theory with no tunnelling or recrossing. Every method takes r²SCAN+rVV10's prefactors, which treat the adatom alone, on a held slab, as a quantum harmonic oscillator. The prefactors haven't been checked against measurements, and an error of 0.1 eV in a barrier changes a rate 49-fold at 25 °C and 5.6-fold at 400 °C.", "hopping, in the easiest direction": {"prefactor": "3.2e12, 3.2e12, 3.2e12, 3.2e12 (from vibrations of 3.3, 3.3 and 4.9 THz at the site, and 3.2 and 5.4 THz across the saddle)", "note": "The barrier is under 3 kT from 400 °C in rev-vdW-DF2 and RPBE. The motion is then no longer by separate hops, and the rate is only a scale.", "r²SCAN+rVV10": "2.3e9, 9.7e9, 5.1e10, 1.3e11", "rev-vdW-DF2": "8.9e9, 2.9e10, 1.1e11, 2.3e11", "RPBE": "6.5e9, 2.3e10, 9.3e10, 2.0e11", "fastest_over_slowest": "3.9, 3, 2.2, 1.8"}}, "routes_in_r²SCAN+rVV10": {"barrier for hopping, in the easiest direction": "Routes of this height span the whole plane. On the corrected potential one of them has 2 moves, of 2.2 and 2.2 Å, and advances by (1.9, 3.2) Å."}, "sites_and_saddles_in_r²SCAN+rVV10": {"lowest site": {"nearest_neighbours_A": "3 Si at 2.96, 3 Co at 3.35, 1 Si at 3.43", "height_over_the_clean_slab's_outermost_atom_A": 1.94, "most_displaced_atom_of_the_slab": "Si, by 0.05 Å", "adatom's_Bader_charge_e": 0.86, "adatom's_Hirshfeld_moment_muB": 0.0, "change_in_the_work_function_eV": -1.19, "atoms_around_the_adatom_A": "Na 0.00 0.00 0.00; Si 0.00 -2.22 -1.96; Si -1.92 1.11 -1.96; Si 1.92 1.11 -1.96; Co -1.86 -1.08 -2.56; Co 0.00 2.16 -2.56; Co 1.87 -1.08 -2.56; Si 0.00 0.00 -3.43"}, "saddle of the hop": {"energy_over_the_lowest_site_eV": 0.186, "nearest_neighbours_A": "1 Co at 2.93, 2 Si at 2.96", "height_over_the_clean_slab's_outermost_atom_A": 2.2, "most_displaced_atom_of_the_slab": "Si, by 0.05 Å", "adatom's_Bader_charge_e": 0.86, "adatom's_Hirshfeld_moment_muB": 0.0, "change_in_the_work_function_eV": -1.48, "adatom's_rough_share_of_the_motion_along_the_path": 0.98, "atoms_around_the_adatom_A": "Na 0.00 0.00 0.00; Co -0.66 -0.38 -2.82; Si -0.68 1.81 -2.23; Si 1.23 -1.50 -2.23; Si -2.54 -1.47 -2.18; Si 1.22 0.70 -3.68; Si 3.10 1.79 -2.19"}, "other site 1": {"energy_over_the_lowest_site_eV": 0.162, "nearest_neighbours_A": "1 Co at 2.84, 2 Si at 3.11, 1 Si at 3.12", "height_over_the_clean_slab's_outermost_atom_A": 2.2, "most_displaced_atom_of_the_slab": "Co, by 0.04 Å", "adatom's_Bader_charge_e": 0.86, "adatom's_Hirshfeld_moment_muB": 0.0, "change_in_the_work_function_eV": -1.49, "atoms_around_the_adatom_A": "Na 0.00 0.00 0.00; Co 0.00 0.00 -2.84; Si 1.89 -1.09 -2.22; Si 0.00 2.19 -2.21; Si -1.90 -1.09 -2.22; Si 1.87 1.08 -3.68; Si 0.00 -2.16 -3.68; Si -1.88 1.08 -3.68"}}, "clean_surface": {"work_function_eV": {"r²SCAN+rVV10": 5.36, "rev-vdW-DF2": 5.28, "RPBE": 5.04}}, "free_atom": {"moment_muB": {"r²SCAN+rVV10": 1.0, "rev-vdW-DF2": 1.0, "RPBE": 1.0}}, "run_times": ["r²SCAN+rVV10 relaxation of a clean slab (81 atoms): 831 s on 16 vCPUs (AMD EPYC).", "search for sites and paths on the learned potential PET-OMat-S v1.0.0 (82 atoms): 87 s on 8 vCPUs (AMD EPYC).", "r²SCAN+rVV10 single points that steer the search in the DFT code, 3 runs (82 atoms): 10 to 21 s each on one H100.", "search for sites and paths on the learned potential PET-OMat-S v1.0.0, corrected to the DFT points so far, 2 runs (82 atoms): 196 to 198 s each on 8 vCPUs (AMD EPYC).", "r²SCAN+rVV10 points that settle a minimum, and its search for lower states, in the DFT code, 2 runs (82 atoms): 34 to 40 s each on one H100.", "r²SCAN+rVV10 points that settle a saddle, and its search for lower states, in the DFT code (82 atoms): 51 s on one H100.", "r²SCAN+rVV10 single point of a clean slab, with the search for lower states, in the DFT code (81 atoms): 349 s on 16 vCPUs (AMD EPYC).", "r²SCAN+rVV10 states of a free atom in the DFT code (1 atoms): 128 s on 8 vCPUs (Intel Xeon).", "r²SCAN+rVV10 single points for the adatom's vibrations in the DFT code, 2 runs (82 atoms): 24 to 26 s each on one H100.", "rev-vdW-DF2 relaxation of a clean slab, 2 runs (81 atoms): 42 to 301 s each on 16 vCPUs (AMD EPYC).", "rev-vdW-DF2 single point of a clean slab, with the search for lower states, in the DFT code (81 atoms): 312 s on 16 vCPUs (AMD EPYC).", "rev-vdW-DF2 states of a free atom in the DFT code (1 atoms): 87 s on 8 vCPUs (Intel Xeon).", "rev-vdW-DF2 points that settle a minimum, and its search for lower states, in the DFT code, 2 runs (82 atoms): 26 to 33 s each on one H100.", "rev-vdW-DF2 points that settle a saddle, and its search for lower states, in the DFT code (82 atoms): 34 s on one H100.", "RPBE relaxation of a clean slab, 2 runs (81 atoms): 31 to 265 s each on 16 vCPUs (AMD EPYC, Intel Xeon).", "RPBE single point of a clean slab, with the search for lower states, in the DFT code (81 atoms): 216 s on 16 vCPUs (AMD EPYC).", "RPBE states of a free atom in the DFT code (1 atoms): 10 s on 8 vCPUs (AMD EPYC).", "RPBE points that settle a minimum, and its search for lower states, in the DFT code, 2 runs (82 atoms): 23 to 26 s each on one H100.", "RPBE points that settle a saddle, and its search for lower states, in the DFT code (82 atoms): 34 s on one H100."]}